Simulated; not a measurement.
{"formula": "Na3PS4", "space_group": "I-43m", "property": "infrared spectrum", "method": {"name": "r²SCAN, from the harmonic vibrations at Γ and the Born charges", "program": "dft", "known_error": "In our tests of r²SCAN on 200 measured infrared and Raman lines of 41 crystals, half of the frequencies were within 1.6% and nine in ten within 7%, soft ones worst, but no intensity was compared with a measurement."}, "notes": ["By symmetry, the optical modes are A1 + E, seen in Raman spectra alone; 4T2, seen in both Raman and infrared spectra; and 2T1, seen in neither.", "Only a few kinds of bond are examined in naming a mode's motion, so it may also stretch others.", "The lines are at their harmonic, transverse frequencies. Stability away from Γ wasn't calculated. Intensities are areas, averaged over directions and for a mole of the formula as it's written. A relative one has the largest as 100, and is null where symmetry forbids the line. Only the main shares of the kinetic energy are given.", "The remaining notes are on the crystal's structure and ground state.", "The gap in r²SCAN is typically 20 to 30% too narrow, by our tests."], "values": {"infrared_active_lines": 4, "strongest_line_cm-1": 523, "its_intensity_km_per_mol": 1325, "total_intensity_km_per_mol": 2267, "highest_polar_longitudinal_frequency_cm-1": 557, "lines": [{"frequency_cm-1": 73, "symmetry": "T2", "relative_intensity": 22, "raman_active": true, "kinetic_energy": "Na 83%"}, {"frequency_cm-1": 119, "symmetry": "T1", "relative_intensity": null, "raman_active": false, "kinetic_energy": "S 55%, Na 45%", "motion": "turns PS₄ groups"}, {"frequency_cm-1": 170, "symmetry": "T1", "relative_intensity": null, "raman_active": false, "kinetic_energy": "Na 55%, S 45%"}, {"frequency_cm-1": 192, "symmetry": "T2", "relative_intensity": 27, "raman_active": true, "kinetic_energy": "Na 81%"}, {"frequency_cm-1": 222, "symmetry": "E", "relative_intensity": null, "raman_active": true, "kinetic_energy": "S 100%", "motion": "bends PS₄ groups"}, {"frequency_cm-1": 281, "symmetry": "T2", "relative_intensity": 21, "raman_active": true, "kinetic_energy": "S 82%", "motion": "bends PS₄ groups"}, {"frequency_cm-1": 406, "symmetry": "A1", "relative_intensity": null, "raman_active": true, "kinetic_energy": "S 100%", "motion": "stretches P–S symmetrically"}, {"frequency_cm-1": 523, "symmetry": "T2", "relative_intensity": 100, "raman_active": true, "kinetic_energy": "P 63%, S 37%", "motion": "stretches P–S antisymmetrically"}]}, "structure": {"cell": {"a": 6.977}, "sites": [["Na", "6b", 0, 0.5, 0.5], ["P", "2a", 0, 0, 0], ["S", "8c", 0.1705, 0.1705, 0.1705]], "relaxed_in": "r²SCAN", "starting_structure": "a calculated one from the Open Quantum Materials Database"}, "ground_state": {"method": "r²SCAN", "program": "dft", "energy_above_hull_meV_per_atom": 6, "magnetic_order": "none"}, "notes_on_the_results": {"notes": ["The Born charges, as means over directions and each element's atoms, are 1.19 for Na, 2.76 for P and −1.59 for S. A line's dipole needn't follow from the mean Born charges, since their principal values run from −2.23 to −1.26 for S. A flat surface's strongest phonon polariton, at which the permittivity is −1, lies at 550 cm⁻¹.", "The remaining notes are on the crystal's structure and ground state.", "The crystal lies 6 meV per atom above another structure of this formula, a measured one (COD 7229732) in space group P-42_1c."]}, "run_times": {"this_property": ["r²SCAN DFPT Γ-point phonons, permittivity and Born charges with their ground state (8 atoms, 5×5×5 k-mesh, further k-points of its own for the field's response): 24 s on 16 vCPUs (Intel Xeon)."]}}